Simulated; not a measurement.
{"formula": "Y2Te3", "space_group": "C2/m", "property": "electronic permittivity and Born charges", "method": {"name": "HSE06 perturbation theory, with the ions held, on the structure from r²SCAN+rVV10", "program": "dft", "known_error": "In our tests of HSE06 on 19 crystals without moments, the electronic permittivity was typically 2% from the measured one, and at worst 35% too low."}, "notes": ["The indices and the reflectance, at normal incidence, hold well below the gap and above the vibrations, and the polarisability is by Clausius and Mossotti's relation. A single permittivity is a mean over directions, and the single index and the reflectance follow from the mean electronic permittivity. The principal indices are listed lowest first, and the birefringence is their spread.", "Tensors have x along a and y in the plane of a and b, and a Born tensor is that of the atom at its site's listed position, with a row for each direction of the field. An element's sites are numbered in the structure's order.", "The structure's stability wasn't tested in HSE06.", "The values leave out spin–orbit coupling.", "The remaining notes are on the crystal's structure and ground state.", "Without spin–orbit coupling, a narrow gap in r²SCAN+rVV10 of a compound of Sb, Te, Hg or Tl can be too wide as well as too narrow.", "With spin–orbit coupling a gap in r²SCAN+rVV10 is usually too narrow, so it needn't be nearer the real one than the gap without."], "caution": "Some of these results are doubtful; see the notes after them.", "structure": {"cell": {"a": 7.514, "b": 13.009, "c": 7.502, "beta": 109.52}, "sites": [["Y", "2a", 0, 0, 0], ["Y", "2d", 0, 0.5, 0.5], ["Y", "4g", 0, 0.334, 0], ["Te", "4i", 0.2488, 0, 0.7458], ["Te", "8j", 0.2493, 0.3335, 0.7486]], "relaxed_in": "r²SCAN+rVV10", "starting_structure": "a calculated one from the Alexandria database"}, "values": {"electronic_permittivity": 7.79, "refractive_index": 2.79, "principal_refractive_indices": [2.726, 2.822, 2.823], "birefringence": 0.097, "reflectance_below_the_gap": 0.223, "electronic_polarisability_Å3_per_formula_unit": 28.6, "electronic_permittivity_tensor": [[7.97, 0, 0.01], [0, 7.96, 0], [0.01, 0, 7.43]], "born_charges_e": [{"site": "Y1", "mean": 3.56, "tensor": [[5.01, 0, -0.17], [0, 3.15, 0], [-0.24, 0, 2.54]]}, {"site": "Y2", "mean": 4.45, "tensor": [[3.64, 0, 0.05], [0, 3.59, 0], [0.07, 0, 6.11]]}, {"site": "Y3", "mean": 3.56, "tensor": [[3.61, 0, 0.07], [0, 4.54, 0], [0.16, 0, 2.52]]}, {"site": "Te1", "mean": -2.47, "tensor": [[-2.98, 0, 1.02], [0, -2.21, 0], [0.95, 0, -2.22]]}, {"site": "Te2", "mean": -2.55, "tensor": [[-2.48, 0.4, -0.51], [0.33, -2.85, 0.87], [-0.51, 0.85, -2.31]]}]}, "ground_state": {"method": "r²SCAN+rVV10", "program": "dft", "energy_above_hull_meV_per_atom": 0, "magnetic_order": "none"}, "notes_on_the_results": {"notes": ["The DFT code puts the error of ε∞ from its k-points at 0.34, or 4.4% of its mean, which is within the 5% that we allow.", "Where the gap without exact exchange is narrow or closed, as it is here, HSE06's electronic permittivity can be far off."]}, "run_times": {"this_property": ["HSE06 single point (10 atoms, 18 k-points): 14 s on 16 vCPUs (Intel Xeon).", "HSE06 DFPT permittivity and Born charges with their ground state (10 atoms, 18 k-points, 144-point k-mesh for the field's response in a reduced basis, 2×2×2 k-mesh for the exact exchange in that response): 24 min on 32 vCPUs (Intel Xeon).", "Together these used 13 vCPU-hours."]}}